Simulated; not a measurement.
{"formula": "C8H15B9O2Ru", "space_group": "P2_1", "property": "relaxed structure and formation energy", "method": {"name": "r²SCAN+rVV10", "program": "dft", "known_error": "On molecular and organic crystals with hydrogen in our tests, none with a Hubbard U, it put 14 formation energies 0.1 eV per atom below their measured enthalpies, and made volumes 5% too small, on average. Its competing phases and elements may have used any of our builds. Put on one zero, their energies agreed within 0.13 meV per atom in nine of ten, but about one magnetic run in fifty ended in another state."}, "notes": ["The hull is built from a list of measured and predicted phases of these elements, in the same method. Most of those were relaxed by a learned potential and then loosely by DFT, which in a few left the potential's cell as it was.", "In our tests the cohesive energies of 22 transition metals missed by 0.4 eV per atom on average, and a compound carries its elements' errors in proportion.", "The formation energy leaves out zero-point energy, which matters with so much hydrogen.", "The cohesive energy is relative to free atoms, and not to free molecules.", "An organic compound can lie far above the hull and still keep, since its bonds change only over high barriers.", "The groups are judged by their atoms' distances, and leave out bonds to metals.", "A label such as H1 counts that element's sites, in the structure's order.", "Our list of phases has no other structure of this formula, so none was compared.", "In a crystal of molecules, the gap in r²SCAN+rVV10 was typically 35 to 45% narrower than by G₀W₀ in our tests."], "values": {"formation_energy_eV_per_atom": -0.149, "energy_above_hull_meV_per_atom": 295, "cohesive_energy_eV_per_atom": 4.89, "band_gap_eV": 3.29, "gap_is_direct": true, "least_direct_gap_eV": 3.29, "density_g_per_cm3": 1.76, "volume_Å3_per_atom": 9.21, "magnetic_order": "none", "covalent_groups_of_non_metals_per_formula_unit": {"C6H15B9": 1, "CO": 2}, "dimensions_of_bonding": 0, "is_polar": true, "nearest_neighbours_Å": {"H–C": 1.08, "C–O": 1.14, "H–B": 1.18, "C–C": 1.39, "Ru–C": 1.89}, "neighbours": {"Ru": "6 C (2 at 1.89 and 4 at 2.21 to 2.27 Å, the nearest two 88° apart) and 3 B (2 at 2.26 and 1 at 2.29 Å) [2 more C at 2.79 to 2.80 Å]", "H1, H2, H6, H8, H10 and H15": "1 C at 1.08 to 1.10 Å", "H3, H4, H5, H7, H9, H11, H12, H13 and H14": "1 B at 1.18 to 1.19 Å", "B1 and B8": "1 H at 1.18 to 1.19 Å, 1 C at 1.68 Å and 4 B at 1.77 to 1.78 Å", "B2 and B9": "1 H at 1.19 Å, 1 C at 1.71 Å, 3 B at 1.76 to 1.83 Å and 1 Ru at 2.26 Å", "B3, B5 and B7": "1 H at 1.19 Å and 5 B at 1.76 to 1.80 Å", "B4": "1 H at 1.18 Å, 2 C at 1.71 Å and 3 B (1 at 1.76 and 2 at 1.77 Å)", "B6": "1 H at 1.19 Å, 4 B at 1.79 to 1.83 Å and 1 Ru at 2.29 Å", "C1 and C7": "2 H at 1.09 to 1.10 Å (108° apart) and 2 C at 1.52 Å (C–C–C 103 to 104°)", "C2 and C8": "1 O at 1.14 Å and 1 Ru at 1.89 Å (O–C–Ru 174 to 179°)", "C3 and C5": "1 H at 1.08 Å, 2 C at 1.39 to 1.52 Å (C–C–C 118 to 119°) and 1 Ru at 2.26 to 2.27 Å", "C4 and C6": "2 C at 1.52 to 1.68 Å, 3 B at 1.68 to 1.71 Å and 1 Ru at 2.21 Å", "O1 and O2": "1 C at 1.14 Å"}, "lowest_mixture_of_other_formulas": [{"formula": "CH4", "space_group": "I-43m", "share_of_atoms": 0.536, "formation_energy_eV_per_atom": -0.258, "structure_is_from": "the Materials Project"}, {"formula": "B6O", "space_group": "R-3m", "share_of_atoms": 0.231, "formation_energy_eV_per_atom": -0.763, "structure_is_from": "the Materials Project"}, {"formula": "C", "share_of_atoms": 0.121}, {"formula": "Ru2B3", "space_group": "P6_3/mmc", "share_of_atoms": 0.071, "formation_energy_eV_per_atom": -0.357, "structure_is_from": "the Materials Project"}, {"formula": "B2O3", "space_group": "Cmc2_1", "share_of_atoms": 0.04, "formation_energy_eV_per_atom": -2.582, "structure_is_from": "the Materials Project"}], "energy_above_that_mixture_meV_per_atom": 295}, "structure": {"cell": {"a": 7.035, "b": 10.89, "c": 8.454, "beta": 95.47}, "sites": [["Ru", "2a", 0.2352, -0.0017, 0.4551], ["H", "2a", 0.0325, 0.6846, 0.8602], ["H", "2a", 0.0332, 0.6964, 0.5186], ["H", "2a", 0.0751, 0.3394, 0.6754], ["H", "2a", 0.0817, 0.3902, 1.0024], ["H", "2a", 0.1537, 0.6663, 0.1386], ["H", "2a", 0.1682, 0.581, 0.7557], ["H", "2a", 0.193, 0.096, 0.9522], ["H", "2a", 0.31, 0.256, 0.5095], ["H", "2a", 0.3107, 0.8225, 0.8828], ["H", "2a", 0.3182, 0.2477, 0.1675], ["H", "2a", 0.3497, 0.7306, 0.4461], ["H", "2a", 0.3721, 0.4656, 0.6177], ["H", "2a", 0.4075, 0.5119, 0.9507], ["H", "2a", 0.4258, 0.2425, 0.8286], ["H", "2a", 0.5163, 0.2029, 0.2994], ["B", "2a", 0.0672, 0.8944, 0.0758], ["B", "2a", 0.0767, 0.8661, 0.2838], ["B", "2a", 0.2026, 0.7696, 0.1632], ["B", "2a", 0.2287, 0.0136, 0.0416], ["B", "2a", 0.2953, 0.8599, 0.013], ["B", "2a", 0.3152, 0.8126, 0.3542], ["B", "2a", 0.4478, 0.8137, 0.1825], ["B", "2a", 0.4629, 0.9654, 0.1065], ["B", "2a", 0.4774, 0.9382, 0.3149], ["C", "2a", 0.0248, 0.6165, 0.7647], ["C", "2a", 0.0561, 0.9634, 0.6012], ["C", "2a", 0.0601, 0.1691, 0.3929], ["C", "2a", 0.1064, 0.0096, 0.2066], ["C", "2a", 0.2511, 0.2028, 0.4083], ["C", "2a", 0.3371, 0.0508, 0.2246], ["C", "2a", 0.3651, 0.186, 0.266], ["C", "2a", 0.4258, 0.0061, 0.6282], ["O", "2a", 0.0546, 0.4419, 0.312], ["O", "2a", 0.4529, 0.5006, 0.2721]], "relaxed_in": "r²SCAN+rVV10", "before_relaxation": {"source": "a measured one from the Crystallography Open Database", "space_group": "P2_1", "cell": {"a": 7.148, "b": 11.29, "c": 8.514, "beta": 95.39}, "sites": [["Ru", "2a", 0.2337, 0, 0.4524], ["H", "2a", 0.0238, 0.672, 0.8546], ["H", "2a", 0.0249, 0.7, 0.5351], ["H", "2a", 0.052, 0.3479, 0.6732], ["H", "2a", 0.059, 0.3909, 0.9978], ["H", "2a", 0.153, 0.6817, 0.147], ["H", "2a", 0.1549, 0.5871, 0.7593], ["H", "2a", 0.198, 0.0827, 0.9638], ["H", "2a", 0.2992, 0.2551, 0.4891], ["H", "2a", 0.302, 0.8306, 0.8996], ["H", "2a", 0.3167, 0.2303, 0.1705], ["H", "2a", 0.34, 0.7524, 0.4481], ["H", "2a", 0.382, 0.4648, 0.6231], ["H", "2a", 0.4188, 0.5063, 0.9436], ["H", "2a", 0.434, 0.25, 0.8265], ["H", "2a", 0.4993, 0.1993, 0.2892], ["B", "2a", 0.0666, 0.8947, 0.0786], ["B", "2a", 0.0748, 0.8694, 0.2882], ["B", "2a", 0.2004, 0.7735, 0.1684], ["B", "2a", 0.2286, 0.0103, 0.0412], ["B", "2a", 0.2938, 0.8597, 0.0158], ["B", "2a", 0.3126, 0.8173, 0.3585], ["B", "2a", 0.4451, 0.8156, 0.1868], ["B", "2a", 0.4615, 0.9633, 0.1075], ["B", "2a", 0.4753, 0.9387, 0.3172], ["C", "2a", 0.0244, 0.6141, 0.7674], ["C", "2a", 0.0524, 0.9652, 0.5999], ["C", "2a", 0.0602, 0.1677, 0.3885], ["C", "2a", 0.1058, 0.0091, 0.2074], ["C", "2a", 0.2505, 0.2002, 0.4025], ["C", "2a", 0.3367, 0.0482, 0.2243], ["C", "2a", 0.3649, 0.1808, 0.2614], ["C", "2a", 0.4251, 0.0102, 0.6269], ["O", "2a", 0.0582, 0.443, 0.3153], ["O", "2a", 0.4559, 0.5069, 0.2742]]}}, "measured": ["Measured at 100 K: a = 7.148 Å, b = 11.290 Å, c = 8.514 Å and β = 95.39° (Powley et al., Dalton transactions, 2016; COD 7039463). The relaxed volume is 5.8% smaller. In the measured cell, the relaxed fractional coordinates put every atom but H within 0.08 Å of its measured place, and every H within 0.26 Å. A measured place of H is often rough, above all where it was found with X-rays, which hardly see H and put it too near the atom that it is bonded to."], "notes_on_the_results": {"notes": ["DFT reaches this structure both by itself and after a learned potential has taken the relaxation's first steps. No distortion of lower symmetry was looked for, except any that an order of spins or orbitals brings, so the crystal may be unstable against one.", "Its volume ends 6% smaller than in the measured structure from which it began. The calculation leaves out thermal and zero-point expansion.", "The strongest bonds, judged by their lengths, form separate RuH₁₅B₉C₈O₂ groups, and the shortest contact between those is H–H at 2.29 Å. Between atoms other than H it is O–O at 2.92 Å.", "The formation energy is relative to hcp Ru, H₂ molecules, α-rhombohedral B, graphite and O₂ molecules.", "No moments survive from a start with parallel spins.", "The band gap is direct, at Γ."]}, "run_times": {"relaxation_and_ground_state": ["The learned potential PET-MAD, first guess at the structure, which DFT may not use (70 atoms): 48 s on 4 vCPUs (AMD EPYC).", "r²SCAN+rVV10 single point, 2 runs (70 atoms, 16 k-points, spin-polarised): 35 to 48 s each on 16 vCPUs (Intel Xeon).", "r²SCAN+rVV10 relaxation, 4 runs (70 atoms): from 28 s (12 k-points, 8 steps) to 63 s (72 k-points, 2 steps) on 16 vCPUs (Intel Xeon), summing to 3.2 min.", "r²SCAN+rVV10 single point with band energies, 2 runs (70 atoms, 20 k-points): 49 s (bands at 16 k-points) and 67 s (bands at 69 k-points) on 16 vCPUs (Intel Xeon).", "Together these used 1.8 vCPU-hours."]}}